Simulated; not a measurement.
{"formula": "CaCuGaGe2", "space_group": "I-4m2", "property": "optical response and colour of a metal", "method": {"name": "r²SCAN", "program": "dft", "known_error": "In our tests on 21 metals, its reflectance near 633 nm missed the measured one by 4 percentage points in the median, but by 19 to 28 in copper, TiN and AuAl₂, and in an earlier test by 38 in VN."}, "notes": ["The spectrum is that of independent particles, without local fields or spin–orbit coupling. The free electrons' damping isn't calculated, but taken as 0.1 eV. The transitions between bands are smeared by 0.1 eV, and their lifetimes, which would smooth peaks and dips, are left out.", "A reflectance is a flat surface's at normal incidence, and the colour is that of its mirror reflection in daylight. They and ε are means over polarisations. The film is free-standing and has that mean ε, and the sunlight is AM1.5G. The sphere is far smaller than the wavelength, and a value for a range is a mean over photon energy.", "r²SCAN puts the filled d bands of Cu too high, so any transitions from them begin too low, in a true metal by some tenths of an eV.", "The lowest plasmon is taken as the first energy at which ε₁ rises through zero with an ε₂ under 2, or under 5 if that zero is sharp. The strongest peak of energy loss can lie far higher. Over 8 eV ε₁ often grazes zero, so the plasmon can be many eV wide, and another zero could have counted. Its energy hasn't been tested against measurement."], "structure": {"cell": {"a": 4.252, "c": 10.348}, "sites": [["Ca", "2a", 0, 0, 0], ["Cu", "2c", 0, 0.5, 0.25], ["Ga", "2d", 0, 0.5, 0.75], ["Ge", "4e", 0, 0, 0.3812]], "relaxed_in": "r²SCAN", "starting_structure": "a calculated one from the Alexandria database"}, "values": {"unscreened_plasma_energy_of_free_electrons_eV": 3.54, "least_unscreened_plasma_energy_over_polarisations_eV": 3.12, "polarisation_of_plasmon_and_onset": "across c", "lowest_plasmon_eV": 14.54, "interband_onset_eV": null, "reflectance_percent": {"450 nm": 57, "550 nm": 57, "633 nm": 49, "650 nm": 49}, "permittivity_at_633_nm": {"ε1": 8.3, "ε2": 21}, "interband_ε2": {"0.5 eV": 60, "0.75 eV": 32, "1 eV": 18, "1.25 eV": 16, "1.5 eV": 19, "2 eV": 21, "3 eV": 17, "5 eV": 8.4}, "colour_CIELAB": {"L*": 79, "a*": -5, "b*": -1, "C*": 5}, "sunlight_absorbed_by_an_opaque_piece_percent": 45, "daylight_through_a_10_nm_film_percent": 16, "width_of_hyperbolic_range_eV": 0.0, "absorption_of_a_small_sphere_in_water_um2_per_um3": {"400 to 700 nm": 11, "700 to 1350 nm": 5.9}, "mean_interband_ε2_from_800_to_2500_nm": 25}, "ground_state": {"method": "r²SCAN", "program": "dft", "energy_above_hull_meV_per_atom": 86, "magnetic_order": "none"}, "notes_on_the_results": {"notes": ["The free electrons' plasma energy is 3.54 eV (3.7 across c and 3.1 along c). The plasmon is given for light polarised across c, where the crystal conducts best. That polarisation's ε₁ first rises through zero at 1.33 eV, but with an ε₂ of 13 that is too damped to count as a plasmon. The lowest zero that is sharp, or has little loss, is the plasmon at 14.54 eV.", "Up to 8 eV, the mean ε₂ of the transitions between bands has a local peak of 28 at 2.3 eV. For light polarised across c, the ε₂ of the transitions between bands is already over 1 at 0.3 eV, the lowest energy that is looked at, so no onset is given. A clear window, in which it stays under 1 just above the plasmon, is looked for only where the plasmon lies under 5 eV.", "At 633 nm, by axis, ε is 12 + 14i across c and 0.01 + 36i along c. Depending on the polarisation, it reflects 43% across c and 63% along c, a contrast of 20 points.", "Between 0.5 and 5 eV, a small sphere of it in water absorbs with its most prominent peak at 1.36 eV, where its cross-section for each volume is 7.4 μm² per μm³ and ε is 1.1 + 13i for the polarisation that absorbs most. By 5 eV that cross-section has risen further, to 64. The sphere's plasmon needs ε₁ near −3.5 and a small ε₂.", "From 0.60 eV to 1.32 eV, ε₁ is negative for one polarisation and positive for another, and that is the widest of several such stretches. But to count as hyperbolic it has to be larger in size than ε₂ in both, and no such range is 0.05 eV wide. Within that stretch it comes nearest at 0.92 eV, where ε is −19 + 24i across c and 15 + 18i along c."]}, "run_times": {"this_property": ["r²SCAN single point with independent-particle optics (5 atoms, 600 k-points, 70 bands, k·p interpolation between the k-points): 47 s on 4 vCPUs (AMD EPYC)."]}}